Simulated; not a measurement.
{"formula": "K2Ga4O7", "space_group": "P-31m", "property": "effective masses", "method": {"name": "r²SCAN without spin–orbit coupling or phonons, as the bare bands' conductivity masses, averaged over each edge's carriers at 300 K", "program": "The DFT code and BoltzTraP2 26.3.1", "known_error": "In our tests against HSE06 with spin–orbit coupling, r²SCAN's mean masses were 8% off for the electrons of 12 semiconductors and 13% off for the holes of nine, which were mostly too light."}, "notes": ["A carrier's mass is the harmonic mean over directions.", "The distance to the next band is the least at one k-point, among the states within 0.1 eV of the edge.", "Coordinates of k are in the reciprocal axes of the conventional cell.", "The remaining notes are on the crystal's structure and ground state.", "The gap in r²SCAN is typically 20 to 30% too narrow, by our tests."], "structure": {"cell": {"a": 5.122, "c": 6.801}, "sites": [["K", "2c", "1/3", "2/3", 0], ["Ga", "2d", "1/3", "2/3", 0.5], ["Ga", "2e", 0, 0, 0.2709], ["O", "1a", 0, 0, 0], ["O", "6k", 0.352, 0, 0.337]], "relaxed_in": "r²SCAN", "starting_structure": "a calculated one, made by putting other elements into a structure from the Materials Project or the Crystallography Open Database and relaxing it with the learned potential PET-OMat"}, "values": {"electron_mass_mₑ": 0.33, "electron_masses_by_direction_mₑ": {"in the ab plane": 0.31, "along c": 0.37}, "electron_density_of_states_mass_mₑ": 0.32, "effective_density_of_conduction_states_at_300_K_per_cm3": 4.6e+18, "conduction_bottom_at": "Γ", "distance_to_the_next_conduction_band_eV": 3.17, "hole_mass_mₑ": 2.7, "hole_masses_by_direction_mₑ": {"in the ab plane": 2.1, "along c": 6.8}, "hole_density_of_states_mass_mₑ": 12, "effective_density_of_valence_states_at_300_K_per_cm3": 1.1e+21, "valence_top_at": "near k = (0.2, −0.1, 0.05)", "distance_to_the_next_valence_band_eV": 0.0}, "ground_state": {"method": "r²SCAN", "program": "dft", "energy_above_hull_meV_per_atom": 0, "magnetic_order": "none"}, "run_times": {"this_property": ["r²SCAN single point with band energies, 2 runs (13 atoms, 81 k-points): 8 s (bands at 1 k-point) and 10 s (bands at 50 k-points) on 4 vCPUs (Intel Xeon).", "r²SCAN single point with band energies, 5 runs (13 atoms, 81 k-points): from 5 s (bands at 151 k-points) to 18 s (bands at 267 k-points) on 16 vCPUs, summing to 65 s.", "BoltzTraP2, band interpolation and Boltzmann transport (13 atoms, 8 bands, 687 irreducible k-points): 48 s on 4 vCPUs (AMD EPYC).", "Together these used 22 vCPU-minutes."]}}